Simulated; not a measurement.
{"formula": "Y3C", "space_group": "Immm", "property": "electric field gradients and quadrupole couplings", "method": {"name": "r²SCAN+rVV10", "program": "dft", "known_error": "In our tests on 74 crystals, none a known magnet or with a U, 83 quadrupole couplings lay typically 10% from the measured ones, but small ones can be far off, and in four salts with nearly degenerate d orbitals Fe's Mössbauer splittings were mostly 1.6 to 3 times too large."}, "notes": ["The gradients are for atoms at rest. Vzz is the tensor's principal value of largest size. A site's number counts its element's sites in the structure's order.", "The gradients are those of the magnetic state, whose order, uneven filling of the orbitals or slight distortion can give a site a gradient or an asymmetry that the structure's symmetry forbids. Where it makes a site's atoms differ, the largest is given.", "The remaining notes are on the crystal's structure and ground state.", "r²SCAN+rVV10 can give a metal moments that are too large, or that the real one lacks, and can choose the wrong order."], "caution": "Some of these results are doubtful; see the notes after them.", "structure": {"cell": {"a": 3.63, "b": 5.02, "c": 11.316}, "sites": [["Y", "2a", 0, 0, 0], ["Y", "4i", 0, 0, 0.3515], ["C", "2d", 0.5, 0, 0.5]], "relaxed_in": "r²SCAN+rVV10", "starting_structure": "a calculated one from the Alexandria database"}, "values": {"sites": {"Y1": {"Vzz_1e21_V_per_m2": -18.1, "asymmetry": 0.04}, "Y2": {"Vzz_1e21_V_per_m2": 9.86, "asymmetry": 0.18}, "C": {"Vzz_1e21_V_per_m2": 0.55, "asymmetry": 0.65, "Vzz_axis": "along b (towards a neighbouring Y)"}}}, "ground_state": {"method": "r²SCAN+rVV10", "program": "dft", "energy_above_hull_meV_per_atom": 51, "magnetic_order": "antiferromagnetic"}, "notes_on_the_results": {"notes": ["By Löwdin's projections, C's p orbital along the axis of Vzz holds 1.14 electrons, and the two across it 1.18 each on average. These counts move charge from anions to cations, so they compare only between sites with like neighbours, and to about 0.03 electron. In our tests an imbalance of under 0.2 electron followed the gradient poorly.", "At Y1 and Y2, a coarser mesh of k-points may change the gradient by up to a quarter, or by 0.04 × 10²¹ V/m² where it is small."]}, "run_times": {"this_property": ["r²SCAN+rVV10 single point with electric field gradients, 2 runs (8 atoms, spin-polarised): 51 s (864 k-points) and 1.7 min (1,920 k-points) on 16 vCPUs (AMD EPYC).", "r²SCAN+rVV10 single point (8 atoms, 420 k-points, spin-polarised): 41 s on 16 vCPUs (AMD EPYC).", "Together these used 51 vCPU-minutes."]}}